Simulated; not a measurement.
{"formula": "Rb3PrO3", "space_group": "Imma", "property": "orbital make-up of the electronic states", "method": {"name": "r²SCAN, with Löwdin's projections of the states", "program": "our DFT code", "known_error": "In our tests on 61 crystals, our DFT code and VASP agreed within 0.05 eV on a centre and 1 point on a share nine times in ten, but another choice of orbitals often changes a share by 10 to 60% of itself, and typically moves a centre by 0.1 eV, or by 0.3 for an early metal's d and 0.7 for a metal's p."}, "notes": ["Our DFT code projects the states on free atoms' orbitals, made orthogonal by Löwdin's method, and our own script averages over energy, so counts and shares are approximate.", "A shell's centre is the mean energy of the middle 80% of its filled states, over all its element's atoms, and its marks are the means around their 10% and 90% points. Its count includes its share of the bonds, so a formally empty shell has one too.", "What a shell has below the lowest energy that is counted, as in the 2s bands of N, O and F, is left out, so its count can be short.", "Energies are from the valence-band top, and states are counted down to −12 eV, or −17 for Rb 4p. A shell may have gaps between its marks, so its centre is a mean and needn't be a level. Weight in a distant band can pull a mark far out, and the centre too.", "The shares of the highest filled and the lowest empty state are means over any states that are degenerate with them. Those within 0.3 eV can differ, since a flatter band nearby can outweigh that state.", "The d shell of Pr is wide enough to take in part of the neighbours' states, so its weight in the filled states can be too high.", "These states are calculated without spin–orbit coupling, which would split Rb 4p.", "The remaining notes are on the crystal's structure and ground state.", "Pr is calculated as trivalent, with its 4f electrons held in the core, so their moment and levels are left out. Its PAW file is pslibrary's, regenerated with an added f projector that was set by agreement with VASP.", "Pr's filled 4f level can really lie above the anions' bands, and narrow the gap greatly.", "The gap in r²SCAN is typically 20 to 30% too narrow, by our tests."], "caution": "Some of these results are doubtful; see the notes after them.", "structure": {"cell": {"a": 7.211, "b": 7.872, "c": 11.699}, "sites": [["Rb", "4e", 0, 0.25, 0.2224], ["Rb", "8f", 0.2571, 0, 0], ["Pr", "4e", 0, 0.25, 0.7866], ["O", "4e", 0, 0.25, 0.9789], ["O", "8g", 0.25, 0.5507, 0.25]], "relaxed_in": "r²SCAN", "starting_structure": "a calculated one from the Alexandria database"}, "values": {"filled_shells": {"Rb 4p": {"electrons_per_atom": 5.9, "centre_eV": -10.84, "lower_mark_eV": -11.4, "upper_mark_eV": -10.4}, "Pr 5d": {"electrons_per_atom": 1.5, "centre_eV": -1.41, "lower_mark_eV": -2.5, "upper_mark_eV": -0.8}, "O 2p": {"electrons_per_atom": 5.1, "centre_eV": -0.97, "lower_mark_eV": -1.6, "upper_mark_eV": -0.3}}, "shares_within_0.3_eV_of_the_valence_band_top_percent": {"O 2p": 94, "Pr 5d": 1, "the rest": 6}, "shares_within_0.3_eV_of_the_conduction_band_bottom_percent": {"Pr 5d": 5, "O 2p": 3, "the rest": 91}, "shares_of_the_highest_filled_state_percent": {"O 2p": 96, "the rest": 4}, "shares_of_the_lowest_empty_state_percent": {"Pr 5d": 5, "the rest": 95}}, "ground_state": {"method": "r²SCAN", "program": "our DFT code", "energy_above_hull_meV_per_atom": 33, "magnetic_order_without_4f_moments": "none"}, "notes_on_the_results": {"notes": ["The highest energy at which Rb 4p holds most of the states is −10.25 eV, and the next band begins 8.25 eV above that.", "The rest of the states lies in shells that aren't named, such as most elements' outer s, or in no orbital, as between the atoms. At the conduction-band bottom it is so large that the named shells are a poor description. Most metals' empty p shells aren't projected on, so their neighbours' counts and shares take in part of that weight.", "The remaining notes are on the crystal's structure and ground state.", "Learned potentials relaxed some other structures of this formula and put them higher, and DFT didn't calculate them, so one may still be lower."]}, "run_times": {"this_property": ["Our DFT code, r²SCAN single point with density of states (14 atoms, 5×5×5 k-mesh, 10×10×10 k-mesh for the density of states): 30 s on 16 vCPUs (Intel Xeon)."]}}